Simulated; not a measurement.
{"series": "Capture at the levels of Si_Al–v_Al in wurtzite AlN", "what_changes": "the charge", "about": "These values are gathered from the members' own records, and the series may have further members that aren't given here. A pair of members is compared in the methods that have both. The methods disagree on it if two put it in opposite orders, each by more than any stated margin, and it's otherwise too close to tell if one is within that margin. Signs are counted likewise. A percentage is null where the mean size is within the margin. Agreement between methods doesn't show that they're right.", "quantities": [{"quantity": "the level above the valence band, in eV", "methods_and_checks": ["DFT, in supercells of 120 to 224 sites, with the screened hybrid HSE06, r²SCAN with 1/ε∞ of exact exchange (DD-r²SCAN), the middle-range hybrid HISS and plain r²SCAN. Each has its own band edges and its own curves, along the line between the two charges' minima. A small v is a vacancy. HSE06's levels passed their lab check, missing 55 measured ones, mostly in Si, Ge and GaN, by 0.13 eV on average (10% of the gap), while HISS's and r²SCAN's failed it. HSE06's differences within a host missed by 0.14 eV, nearly their own mean size, its only three in oxides were about 0.4 eV too shallow, and no gate oxide or silicon nitride was checked."], "members": [{"member": "(+2/+1)", "note": "Its own record has further notes. It's outside the gap in r²SCAN.", "HSE06": 0.21, "DD-r²SCAN": 0.77, "HISS": 0.73, "r²SCAN": -0.35}, {"member": "(+1/0)", "note": "Its own record has further notes.", "HSE06": 1.34, "DD-r²SCAN": 1.91, "HISS": 1.86, "r²SCAN": 0.77}, {"member": "(0/-1)", "note": "Its own record has further notes.", "DD-r²SCAN": 2.57, "HISS": 2.51, "r²SCAN": 1.54}, {"member": "(-1/-2)", "note": "Its own record has further notes.", "HSE06": 2.4, "DD-r²SCAN": 2.98, "HISS": 3.0}]}, {"quantity": "the mean of the two charges' relaxation energies, in eV", "methods_and_checks": ["DFT, in supercells of 120 to 224 sites, with the screened hybrid HSE06, r²SCAN with 1/ε∞ of exact exchange (DD-r²SCAN), the middle-range hybrid HISS and plain r²SCAN. Each has its own band edges and its own curves, along the line between the two charges' minima. A small v is a vacancy. These missed their lab check: 20 in HSE06, mostly in GaN, were too large by 0.17 eV on average (53% of their mean), as an offset and not a factor, though changes within a host were good to 28%."], "members": [{"member": "(+2/+1)", "note": "Its own record has further notes. r²SCAN's rests on an extended curve. In HSE06, DD-r²SCAN, HISS and r²SCAN Si_Al–v_Al(+1) changes its electronic state on the way to the conduction band, probably as its remaining hole hops to the carrier's atom.", "HSE06": 0.7, "DD-r²SCAN": 0.81, "HISS": 0.91, "r²SCAN": 0.51}, {"member": "(+1/0)", "note": "Its own record has further notes.", "HSE06": 0.58, "DD-r²SCAN": 0.71, "HISS": 0.81, "r²SCAN": 0.43}, {"member": "(0/-1)", "note": "Its own record has further notes.", "HSE06": 0.67, "DD-r²SCAN": 0.81, "HISS": 0.89, "r²SCAN": 0.52}, {"member": "(-1/-2)", "note": "Its own record has further notes.", "HSE06": 0.77, "DD-r²SCAN": 0.86, "HISS": 0.92, "r²SCAN": 0.6}], "agreement": {"margin": 0.03, "all methods": {"on_each_member's_sign": {"agree": 4, "disagree": 0}, "on_each_pair's_order": {"agree": 3, "disagree": 0, "too_close_to_tell": 3}}, "DD-r²SCAN against HSE06": {"on_each_member's_sign": {"agree": 4, "disagree": 0}, "on_each_pair's_order": {"agree": 5, "disagree": 0}, "mean_difference": 0.118, "mean_absolute_difference_as_percent_of_the_mean_size": 17.3, "mean_absolute_difference_in_changes_between_members_as_percent_of_their_mean_size": 28.3}, "HISS against HSE06": {"on_each_member's_sign": {"agree": 4, "disagree": 0}, "on_each_pair's_order": {"agree": 3, "disagree": 0, "too_close_to_tell": 3}, "mean_difference": 0.203, "mean_absolute_difference_as_percent_of_the_mean_size": 29.8, "mean_absolute_difference_in_changes_between_members_as_percent_of_their_mean_size": 41.7}, "r²SCAN against HSE06": {"on_each_member's_sign": {"agree": 4, "disagree": 0}, "on_each_pair's_order": {"agree": 5, "disagree": 0}, "mean_difference": -0.165, "mean_absolute_difference_as_percent_of_the_mean_size": 24.3, "mean_absolute_difference_in_changes_between_members_as_percent_of_their_mean_size": 23.3}}}, {"quantity": "the classical barrier to capturing a hole, in eV, where the level is in the gap and the curves give one under 2.5", "methods_and_checks": ["DFT, in supercells of 120 to 224 sites, with the screened hybrid HSE06, r²SCAN with 1/ε∞ of exact exchange (DD-r²SCAN), the middle-range hybrid HISS and plain r²SCAN. Each has its own band edges and its own curves, along the line between the two charges' minima. A small v is a vacancy. These missed their lab check: half of 16 in HSE06 were 0.12 to 2.3 eV where the measured activation energy is under 0.09, so a high one doesn't show that the real capture is slow."], "members": [{"member": "(+2/+1)", "note": "Its own record has further notes.", "HSE06": 0.09, "DD-r²SCAN": 0.0, "HISS": 0.01}, {"member": "(+1/0)", "note": "Its own record has further notes. DD-r²SCAN's and HISS's rest on an extended curve.", "r²SCAN": 0.07}, {"member": "(0/-1)", "note": "Its own record has further notes. HSE06's, DD-r²SCAN's, HISS's and r²SCAN's rest on an extended curve. In HSE06 the carrier moves to other atoms on the way to the valence band, and the curves follow it."}, {"member": "(-1/-2)", "note": "Its own record has further notes. HSE06's is 0.9 to 1.9, by where the extension begins. DD-r²SCAN's, HISS's and r²SCAN's rest on an extended curve. In HSE06 the range of the hole's barrier includes an extension from a point at which two orbitals seem to mix, which tends to be too high."}]}]}